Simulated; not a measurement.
{"material": "amorphous Al₀.₇Y₀.₃O₁.₅ on Si", "family": "amorphous insulators on silicon, germanium and other cubic channels", "design": {"channel": "Si", "host": "Al", "guest": "Y", "share": 0.3, "nitrogen": 0}, "what": "one cell of amorphous Al₀.₇Y₀.₃O₁.₅", "formula": "Al32Y14O69", "method": "Quenched from the melt with the learned potential PET-MAD, which also gave the vibrations, and relaxed with its cell in r²SCAN (our DFT code). The gap with vibrations is from one snapshot, so its difference from the gap at rest is noisy. A gap is at Γ. It passes over one filled level for every 20 anions, and up to as many empty ones that are spread over fewer than ten atoms. Our DFT code is version 0.2.0, and VASP is version 6.6.1, in our patched build r10. PET-MAD gives forces in two ways, as the gradient of its energy and by a quicker direct prediction, which needn't agree with it. This cell was quenched with the gradient, and the glasses in the method's own check against measurements with the direct forces. The optical permittivity is from r²SCAN in VASP.", "check_against_measurements": {"summary": "This method failed its check, against internal photoemission from one group on 12 channels and photoemission from seven groups on silicon. Between channels, a change in the insulator's conduction edge over the channel's valence edge was 0.68 eV off (root mean square), where 0.5 was allowed and predicting no change gives 0.70. A change of insulator was 0.69 eV off for electrons, against 0.64, and 0.87 for holes, against 0.92. Without silica, both were about twice as far off as predicting no change. Against internal photoemission, the conduction edges of insulators other than silica lay 0.5 eV too low on silicon, on average, and 0.5 eV too high on germanium. Barriers for holes were 0.7 eV too high on average, and Al₂O₃'s and HfO₂'s on silicon 0.9 to 2.3 eV too high. Nine of the alloy channels weren't compared, SiGe among them. The channel's gap, which the barrier for electrons subtracts, is unchecked, as are the density, the permittivity and the bonds.", "properties": {}}, "caveats": ["By our own rule, a cell is partly crystallised if its cations' strongest Bragg peak is over half a perfect crystal's. Glassy ones have 0.15 to 0.4 of it, and some lie between.", "The hybrid's gaps of these glasses can miss those of real films by about 2 eV either way. Silica's is 9.9 eV against a measured 8.9 (Afanas'ev and Stesmans, 2000)."], "quench_ps": 14.1, "partly_crystallised": false, "density_g_cm3": 3.788, "optical_permittivity_zz": 3.056, "gap_ev": {"r2scan": 4.493, "hse06": 5.536, "dielectric_dependent_pbe0": 7.018, "dielectric_dependent_pbe0_with_vibrations": 6.801}, "cations": {"Al": {"anions_around": 4.594, "median_bond_angstrom": 1.793}, "Y": {"anions_around": 6.643, "median_bond_angstrom": 2.308}}, "largest_force_left_ev_angstrom": 0.05, "structure_from_learned_potential": {"lattice_angstrom": [[11.224, 0.0, 0.0], [0.0, 11.224, 0.0], [0.0, 0.0, 11.224]], "sites_fractional": [["O", 0.1763, 0.1095, 0.7698], ["Al", 0.8882, 0.4067, 0.8478], ["O", 0.135, 0.0303, 0.511], ["O", 0.0046, 0.3557, 0.4995], ["Al", 0.7653, 0.9688, 0.62], ["O", 0.4358, 0.1515, 0.2267], ["Y", 0.4414, 0.9648, 0.1688], ["Y", 0.496, 0.7716, 0.5222], ["Al", 0.9108, 0.7895, 0.0244], ["O", 0.2937, 0.3286, 0.8782], ["O", 0.0048, 0.1867, 0.6644], ["Al", 0.0801, 0.217, 0.1683], ["O", 0.1312, 0.3482, 0.0987], ["Y", 0.3204, 0.2417, 0.064], ["O", 0.6565, 0.2496, 0.124], ["Y", 0.5413, 0.6303, 0.9848], ["Al", 0.2848, 0.7538, 0.3174], ["Al", 0.0581, 0.0912, 0.3853], ["O", 0.6397, 0.787, 0.9124], ["Y", 0.1671, 0.714, 0.9722], ["O", 0.439, 0.8095, 0.331], ["O", 0.7539, 0.3333, 0.8855], ["O", 0.9792, 0.7482, 0.8921], ["O", 0.0321, 0.331, 0.862], ["O", 0.6921, 0.0925, 0.8518], ["Y", 0.1863, 0.8417, 0.575], ["O", 0.3956, 0.0627, 0.0003], ["O", 0.1408, 0.5415, 0.8801], ["Al", 0.3171, 0.5556, 0.5282], ["O", 0.7673, 0.9559, 0.464], ["O", 0.3837, 0.9281, 0.5834], ["Al", 0.8021, 0.5384, 0.103], ["O", 0.8431, 0.3547, 0.6877], ["O", 0.6207, 0.8979, 0.6485], ["O", 0.7443, 0.8997, 0.2156], ["O", 0.0501, 0.985, 0.27], ["O", 0.0956, 0.466, 0.3245], ["Al", 0.5708, 0.2259, 0.2543], ["Y", 0.2925, 0.9787, 0.8496], ["O", 0.4685, 0.343, 0.679], ["O", 0.4845, 0.5616, 0.5205], ["Al", 0.8021, 0.5222, 0.6543], ["Al", 0.1553, 0.3752, 0.4494], ["O", 0.6611, 0.4887, 0.0479], ["Al", 0.0224, 0.8299, 0.2835], ["Al", 0.5003, 0.0096, 0.6445], ["Y", 0.1701, 0.4281, 0.74], ["O", 0.5547, 0.776, 0.1282], ["O", 0.7961, 0.6969, 0.0794], ["O", 0.3019, 0.6042, 0.2699], ["O", 0.2637, 0.8722, 0.2015], ["Al", 0.0703, 0.46, 0.9992], ["O", 0.9109, 0.4744, 0.0016], ["O", 0.8375, 0.5501, 0.5047], ["Al", 0.551, 0.7163, 0.2705], ["Al", 0.5471, 0.0831, 0.9267], ["O", 0.5153, 0.6968, 0.7209], ["O", 0.3631, 0.6844, 0.9344], ["O", 0.0296, 0.8182, 0.1256], ["O", 0.1729, 0.1105, 0.106], ["Al", 0.4152, 0.4709, 0.295], ["Al", 0.3619, 0.6851, 0.7794], ["O", 0.2277, 0.265, 0.5616], ["Al", 0.0344, 0.1769, 0.8198], ["Al", 0.1464, 0.9529, 0.1262], ["O", 0.7705, 0.6851, 0.7055], ["O", 0.6076, 0.9988, 0.0537], ["O", 0.6542, 0.7341, 0.3899], ["O", 0.2576, 0.7992, 0.7569], ["Y", 0.0102, 0.6146, 0.4629], ["O", 0.8338, 0.9084, 0.7447], ["Y", 0.6726, 0.4934, 0.4135], ["O", 0.1204, 0.226, 0.3255], ["Al", 0.4365, 0.3544, 0.8341], ["Al", 0.6847, 0.8493, 0.0635], ["O", 0.134, 0.77, 0.3755], ["Y", 0.9165, 0.3437, 0.3227], ["O", 0.1189, 0.5763, 0.1015], ["O", 0.9421, 0.0963, 0.9062], ["O", 0.339, 0.5509, 0.6946], ["Al", 0.6567, 0.7786, 0.7586], ["O", 0.3208, 0.4256, 0.4234], ["Al", 0.8243, 0.0071, 0.8672], ["Al", 0.512, 0.518, 0.6798], ["O", 0.5278, 0.2585, 0.9244], ["Al", 0.9285, 0.7064, 0.7491], ["O", 0.8222, 0.9201, 0.0019], ["Al", 0.8994, 0.2611, 0.5702], ["O", 0.767, 0.3003, 0.4586], ["O", 0.1813, 0.9092, 0.9801], ["O", 0.5395, 0.5636, 0.2681], ["O", 0.0229, 0.7373, 0.6244], ["Al", 0.7688, 0.8392, 0.357], ["O", 0.9053, 0.7657, 0.3583], ["O", 0.5287, 0.347, 0.3493], ["Al", 0.1987, 0.4928, 0.2046], ["O", 0.1638, 0.5108, 0.5528], ["O", 0.5124, 0.4909, 0.8449], ["O", 0.6558, 0.4697, 0.6393], ["O", 0.3384, 0.405, 0.1755], ["Y", 0.779, 0.0856, 0.1419], ["O", 0.5461, 0.1341, 0.5656], ["O", 0.8071, 0.4881, 0.2526], ["Al", 0.6511, 0.341, 0.9988], ["O", 0.4716, 0.0413, 0.7916], ["O", 0.9181, 0.145, 0.4275], ["Al", 0.7581, 0.1288, 0.445], ["O", 0.3079, 0.7104, 0.495], ["O", 0.7785, 0.1274, 0.6103], ["O", 0.9235, 0.5411, 0.76], ["Y", 0.6711, 0.2588, 0.7175], ["O", 0.6762, 0.1251, 0.3126], ["Y", 0.4217, 0.2671, 0.505], ["Al", 0.1469, 0.1438, 0.6177], ["O", 0.9262, 0.2103, 0.1753]]}, "structure_after_r2scan": {"lattice_angstrom": [[11.483, 0.061, 0.002], [0.061, 10.929, 0.115], [0.002, 0.115, 11.222]], "sites_fractional": [["O", 0.1752, 0.109, 0.7723], ["Al", 0.8885, 0.4087, 0.8486], ["O", 0.1307, 0.0259, 0.5149], ["O", 0.0033, 0.3664, 0.4979], ["Al", 0.7697, 0.9622, 0.6211], ["O", 0.4415, 0.1488, 0.2258], ["Y", 0.4424, 0.9606, 0.167], ["Y", 0.4928, 0.7771, 0.5198], ["Al", 0.9127, 0.7917, 0.0258], ["O", 0.2996, 0.323, 0.8787], ["O", 0.0081, 0.1902, 0.664], ["Al", 0.0807, 0.217, 0.1707], ["O", 0.1332, 0.3503, 0.0995], ["Y", 0.32, 0.239, 0.0669], ["O", 0.6562, 0.2523, 0.125], ["Y", 0.5309, 0.6281, 0.9939], ["Al", 0.283, 0.754, 0.3209], ["Al", 0.0558, 0.0887, 0.388], ["O", 0.6335, 0.7821, 0.9139], ["Y", 0.1635, 0.7172, 0.9612], ["O", 0.4385, 0.8082, 0.3293], ["O", 0.7576, 0.332, 0.8859], ["O", 0.9771, 0.7527, 0.8922], ["O", 0.0322, 0.3321, 0.8627], ["O", 0.6927, 0.0867, 0.8452], ["Y", 0.1747, 0.8333, 0.5757], ["O", 0.3983, 0.0604, 0.9989], ["O", 0.1394, 0.54, 0.8749], ["Al", 0.3173, 0.5553, 0.5272], ["O", 0.7711, 0.9513, 0.4657], ["O", 0.3932, 0.9394, 0.5816], ["Al", 0.8009, 0.5382, 0.1006], ["O", 0.844, 0.3574, 0.6875], ["O", 0.6255, 0.8993, 0.6533], ["O", 0.7449, 0.8993, 0.2158], ["O", 0.0507, 0.9841, 0.2725], ["O", 0.0979, 0.4695, 0.3219], ["Al", 0.5725, 0.2242, 0.2554], ["Y", 0.2991, 0.9782, 0.8479], ["O", 0.4675, 0.3417, 0.678], ["O", 0.4811, 0.5614, 0.5191], ["Al", 0.7962, 0.5278, 0.6568], ["Al", 0.1547, 0.3753, 0.4481], ["O", 0.6641, 0.4922, 0.0423], ["Al", 0.0217, 0.8257, 0.2835], ["Al", 0.5092, 0.0139, 0.6467], ["Y", 0.1775, 0.4215, 0.7415], ["O", 0.5576, 0.7766, 0.1298], ["O", 0.7983, 0.7002, 0.0802], ["O", 0.3026, 0.6042, 0.268], ["O", 0.2636, 0.874, 0.2061], ["Al", 0.0687, 0.4617, 0.9977], ["O", 0.9123, 0.4741, 0.0046], ["O", 0.8298, 0.5547, 0.5061], ["Al", 0.5508, 0.715, 0.2726], ["Al", 0.5504, 0.0819, 0.9253], ["O", 0.5077, 0.6983, 0.7179], ["O", 0.3598, 0.6875, 0.9336], ["O", 0.0299, 0.8219, 0.1244], ["O", 0.175, 0.1113, 0.1093], ["Al", 0.4131, 0.4699, 0.2951], ["Al", 0.3601, 0.6822, 0.7789], ["O", 0.2266, 0.2623, 0.5613], ["Al", 0.0348, 0.1754, 0.8202], ["Al", 0.1486, 0.9512, 0.1268], ["O", 0.7606, 0.6912, 0.7028], ["O", 0.6094, 0.9997, 0.0535], ["O", 0.6523, 0.7321, 0.3898], ["O", 0.2549, 0.798, 0.7531], ["Y", 0.0038, 0.6067, 0.4685], ["O", 0.8486, 0.9041, 0.7429], ["Y", 0.6725, 0.4909, 0.4144], ["O", 0.1185, 0.2265, 0.3287], ["Al", 0.4391, 0.3495, 0.8334], ["Al", 0.6873, 0.8462, 0.0637], ["O", 0.1312, 0.7626, 0.3764], ["Y", 0.9175, 0.3457, 0.3209], ["O", 0.1204, 0.5806, 0.0963], ["O", 0.9401, 0.0955, 0.9038], ["O", 0.3384, 0.5487, 0.6932], ["Al", 0.6432, 0.7718, 0.7605], ["O", 0.32, 0.4235, 0.4239], ["Al", 0.8261, 0.006, 0.8637], ["Al", 0.5093, 0.5157, 0.678], ["O", 0.535, 0.2565, 0.9229], ["Al", 0.9152, 0.7229, 0.7495], ["O", 0.8194, 0.9209, 0.0005], ["Al", 0.9015, 0.2652, 0.5706], ["O", 0.7705, 0.3041, 0.4601], ["O", 0.1864, 0.9132, 0.9798], ["O", 0.537, 0.5597, 0.2638], ["O", 0.0141, 0.7385, 0.6241], ["Al", 0.7695, 0.8345, 0.3571], ["O", 0.905, 0.7606, 0.3557], ["O", 0.5254, 0.3426, 0.3527], ["Al", 0.1996, 0.4948, 0.2017], ["O", 0.1667, 0.5117, 0.5536], ["O", 0.5081, 0.4915, 0.8456], ["O", 0.6534, 0.471, 0.643], ["O", 0.338, 0.4042, 0.1752], ["Y", 0.7791, 0.0874, 0.1415], ["O", 0.5592, 0.1403, 0.567], ["O", 0.8025, 0.488, 0.2516], ["Al", 0.6532, 0.3415, 0.995], ["O", 0.4739, 0.0449, 0.7917], ["O", 0.92, 0.1471, 0.4299], ["Al", 0.7623, 0.1297, 0.4471], ["O", 0.3083, 0.7157, 0.4927], ["O", 0.7854, 0.1247, 0.6119], ["O", 0.9111, 0.5499, 0.7647], ["Y", 0.6755, 0.2598, 0.7144], ["O", 0.6823, 0.1274, 0.3148], ["Y", 0.4195, 0.2602, 0.5058], ["Al", 0.1459, 0.1408, 0.6195], ["O", 0.9296, 0.2101, 0.1757]]}, "run_times": ["r²SCAN and HSE06 on the channel's crystal in our DFT code (8 atoms): 26 s on 16 vCPUs (Intel Xeon).", "melt and quench of the insulator on the channel with PET-MAD, 10 runs (229 atoms): 695 to 1,360 s each on 16 vCPUs (AMD EPYC, Intel Xeon).", "r²SCAN relaxation of the stack in our DFT code, 10 runs (229 atoms): 89 to 233 s each on 16 vCPUs (AMD EPYC, Intel Xeon).", "melt, quench and vibrations of the glass with PET-MAD, on its energy's gradient, 6 runs (115 atoms): 2,266 to 3,329 s each on 4 vCPUs (AMD EPYC, Intel Xeon).", "r²SCAN relaxation of the glass in our DFT code, 6 runs (115 atoms): 130 to 375 s each on 16 vCPUs (Intel Xeon).", "levels of the glass in our DFT code, once with HSE06 and twice with dielectric-dependent PBE0, 6 runs (115 atoms): 246 to 623 s each on 16 vCPUs (Intel Xeon)."]}